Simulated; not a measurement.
{"formula": "V", "space_group": "Im-3m", "property": "relaxed structure and ground state", "method": {"name": "OFR2", "program": "VASP 6.6.1", "in_general": "The crystal is relaxed with density functional theory in VASP, a plane-wave PAW code, using OFR2, a meta-GGA functional that takes the density's Laplacian in place of the orbitals' kinetic energy, with spin. DFT starts from a learned potential's guess (PET-MAD or PET-OMat) where that lies near the starting structure, and from the starting structure too where the guess goes far. A few collinear magnetic orders are tried wherever a moment survives, and the relaxation keeps the starting symmetry unless such an order lowers it. All this is at 0 K, for perfectly ordered crystals, without zero-point energy, spin–orbit coupling, a Hubbard U or long-range dispersion forces. VASP gives the energies, forces and stresses, and our own optimiser moves the atoms and the cell, with the stress corrected for the finite cutoff. In our tests 14 of 17 magnets with up to four atoms gave a result, for 4 to 38 core-hours each, and most larger ones hadn't after three hours on 16 CPUs. Its stress missed its energy's slope by enough to move the volumes of elemental H, Mn and Fe by 4 to 5%, and its forces on Zr were noisy by up to 0.08 eV/Å. Two elements that it doesn't take here converged in it to energies that seem too low by over 0.1 eV per atom, and a compound could do the same."}, "structure": {"cell": {"a": 2.971}, "sites": [["V", "2a", 0, 0, 0]], "relaxed_in": "OFR2", "starting_structure": "a measured one from the Crystallography Open Database", "before_relaxation": {"space_group": "Im-3m", "cell": {"a": 3.026}, "sites": [["V", "2a", 0, 0, 0]]}}, "values": {"volume_Å3_per_atom": 13.12, "density_g_per_cm3": 6.45, "formation_energy_eV_per_atom": 0.0, "band_gap_eV": 0.0, "magnetic_order": "none"}, "measured": ["Measured at 300 K: a = 3.026 Å (Evans et al., Inorganic Chemistry, 2009; COD 4302557). The relaxed volume is 5.3% smaller."], "notes_on_the_results": {"notes": ["Relaxed V: space group Im-3m, 1 atom in the primitive cell, 13.12 Å³ per atom, 6.45 g/cm³", "Neighbours: V has 14 V (8 at 2.57 and 6 at 2.97 Å).", "Formation energy: 0.000 eV per atom, from bcc V (space group Im-3m).", "Magnetism: no moments. No lower state came from starting with parallel or opposed spins.", "Band gap (OFR2): none, so it is a metal. The density of states at the Fermi level, averaged over about 0.1 eV, is 1.74 per eV per atom."]}, "run_times": {"this_calculation": ["VASP, OFR2 single point, 7 runs (light settings): from 19 s (1 atom, 7×7×7 k-mesh, spin-polarised) to 1.8 min (2 atoms, 2,048 k-points, spin-polarised) on 4 vCPUs (AMD EPYC), summing to 4.2 min.", "The learned potential PET-OMat, finite-difference Hessian to precondition DFT's relaxation, 2 runs (1 atom): 7 to 10 s each on 4 vCPUs (AMD EPYC).", "VASP, OFR2 relaxation, 2 runs (1 atom, 3 steps): 56 s (16×16×16 k-mesh) and 69 s (21×21×21 k-mesh) on 4 vCPUs (AMD EPYC).", "VASP, OFR2 single point with band energies (1 atom, 15×15×15 k-mesh, bands at 256 k-points): 36 s on 4 vCPUs (AMD EPYC).", "Together these used 29 vCPU-minutes."]}}